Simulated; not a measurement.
{"formula": "Ga3Sn", "space_group": "I4/mmm", "property": "plasma frequency and Fermi velocity", "method": {"name": "r²SCAN", "program": "The DFT code and BoltzTraP2 26.3.1", "known_error": "In our tests on 28 metals, its plasma frequencies missed the measured ones by 13% in the median and were mostly too high, most of all in the magnets Fe and FeSn, at 1.7 and 2.6 times the measured."}, "notes": ["BoltzTraP2 interpolated the bands from 556 irreducible k-points. The sums over the Fermi surface are at 300 K, without spin–orbit coupling. The plasma frequency is Drude's, unscreened. All electrons are taken to have one mean free path λ, which isn't calculated. Correlations that make electrons heavier are left out.", "The remaining notes are on the crystal's structure and ground state.", "r²SCAN puts grey tin, the reference for Sn, about 0.1 eV per atom too far below white tin, the metal (against the real difference in Mehl et al., arXiv:2010.07168). So a metal's formation energy can be about 0.1 eV too high for each Sn atom, as our fit to measured intermetallics also finds, with a wide scatter. That changes its energy above the hull only where elemental Sn is a competing phase."], "values": {"plasma_frequency_eV": 11.04, "rms_fermi_velocity_1e5_m_per_s": 15.5, "resistivity_times_mean_free_path_1e-16_ohm_m2": 6.56, "lowest_plasma_frequency_eV": 11.02, "highest_plasma_frequency_eV": 11.09, "resistivity_times_mean_free_path_along_best_axis_1e-16_ohm_m2": 6.5, "resistivity_times_mean_free_path_along_worst_axis_1e-16_ohm_m2": 6.59}, "structure": {"cell": {"a": 4.108, "c": 9.794}, "sites": [["Ga", "2a", 0, 0, 0], ["Ga", "4d", 0, 0.5, 0.25], ["Sn", "2b", 0, 0, 0.5]], "relaxed_in": "r²SCAN", "starting_structure": "a calculated one from the Alexandria database"}, "ground_state": {"method": "r²SCAN", "program": "dft", "energy_above_hull_meV_per_atom": 197, "magnetic_order": "none"}, "notes_on_the_results": {"notes": ["The plasma frequency is 11.02 eV in the ab plane and 11.09 along c, with a root mean square of 11.04. On their own k-mesh, these sums have 0.40 states per eV and atom at the Fermi level.", "The resistivity times λ is 6.59 × 10⁻¹⁶ Ω m² in the ab plane and 6.50 along c, with a harmonic mean of 6.56."]}, "run_times": {"this_property": ["r²SCAN single point with band energies, 5 runs (4 atoms, 512 k-points): from 9 s (bands at 89 k-points) to 20 s (bands at 320 k-points) on 4 vCPUs (Intel Xeon), summing to 82 s.", "BoltzTraP2, band interpolation and Boltzmann transport, 3 runs (4 atoms, 5 bands): from 9 s (89 irreducible k-points) to 10 s (264 irreducible k-points) on 4 vCPUs (AMD EPYC), summing to 28 s.", "Together these used 7.3 vCPU-minutes."]}}